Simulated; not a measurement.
{"material": "amorphous Sc₀.₉Al₀.₁O₁.₅ on 4H-SiC", "family": "amorphous insulators on GaN and silicon carbide", "design": {"channel": "4H-SiC", "host": "Sc", "guest": "Al", "share": 0.1, "nitrogen": 0}, "what": "band alignment of amorphous Sc₀.₉Al₀.₁O₁.₅ on 4H-SiC(0001)", "method": "The line-up is the mean of 6 stacks in r²SCAN, and the insulator's edges are the median of 6 vibrating cells in dielectric-dependent PBE0. All were quenched with the learned potential PET-MAD. The channel's edges are HSE06's, with spin–orbit coupling. The code is our DFT code, but for the channel's lattice and spin–orbit shift and the permittivity, which are VASP's. The interfaces are abrupt, with no interlayer. A stack has a gap if r²SCAN gives it over 0.3 eV at its one k-point. The others are averaged in, and the barriers are unsound if they are the majority. VASP is version 6.6.1, in our patched build r9 for the channel, and our patched build r10 for the permittivity. Stacks and cells of the glass are tested by their structures, with limits of our own, and those that fail are left out of the means. A stack fails if no chain of bonds leads through its insulator, if it holds a molecule of N₂, or if it partly crystallised. A cell of the glass fails for either of the last two reasons, and also counts as partly crystallised if neighbouring cations' bond-order vectors q₆ overlap by over 0.5 on average. One with a bond between two anions is also run in r²SCAN on 2×2×2 k-points, and fails unless it has a gap of at least 0.5 eV there. Any that fail several tests are counted under only one. The method's own check against measurements was made without these tests. PET-MAD gives forces in two ways, as the gradient of its energy and by a quicker direct prediction, which needn't agree with it. The glass alone was quenched with the gradient. The stacks, and the glasses in the method's own check against measurements, were quenched with the direct forces. On average, the middles of the stacks' films are 87% as dense as the glass. The optical permittivity is from r²SCAN in VASP.", "check_against_measurements": {"summary": "Barriers for holes were compared with 18 photoemission values from three groups, mostly of simple oxides on GaN. A change of insulator within one group's values was 0.63 eV off, against 1.03 eV for predicting no change, but among the metal oxides alone it was hardly better than predicting no change. Barriers for electrons failed the same check (1.6 eV off, no better than no change), and oxynitrides, the interface's own dipole and the other properties are unchecked.", "properties": {"barrier for holes": {"bar": "missed, with an error in a change of 0.63 eV, where 0.5 was allowed and predicting no change gives 1.03", "least_change_taken_as_resolved": "0.65 eV"}}, "failed": {"barrier for electrons": "an error in a change of 1.63 eV, against a bar of 0.50 and 1.60 for predicting no change"}}, "known_limit": "Against 12 measured cases on GaN and SiC, ten of this method's conduction edges were within about 0.8 eV, as often high as low. MgO's was about 3 eV too low, and that of an oxide of Al and Ti 1.5 eV too high. So a change in the barrier for electrons between insulators was no better than predicting none.", "caveats": ["By our own rule, a cell is partly crystallised if its cations' strongest Bragg peak is over half a perfect crystal's. Glassy ones have 0.15 to 0.4 of it, and some lie between.", "The hybrid's gaps of these glasses can miss those of real films by about 2 eV either way. Silica's is 9.9 eV against a measured 8.9 (Afanas'ev and Stesmans, 2000), and MgO's barriers on GaN are 2.3 eV for holes and 0.1 for electrons, against a measured 1.2 and 2.8 (Supardan and colleagues, 2019)."], "percent_of_stacks_with_a_gap": 100.0, "channel_gap_ev": 3.137, "values": {"electron_barrier_ev": 0.501, "hole_barrier_ev": 2.262, "insulator_gap_ev": 5.9, "density_g_cm3": 3.614, "optical_permittivity": 4.056}, "standard_errors_of_sampling": {"electron_barrier_ev": 0.12, "hole_barrier_ev": 0.115, "insulator_gap_ev": 0.087, "density_g_cm3": 0.031, "optical_permittivity": 0.038}, "tests_of_the_structures": {"stacks": {"calculated": 10, "passed": 6, "partly_crystallised": 4}, "cells_of_the_glass": {"calculated": 6, "passed": 6}}, "definitions": "The barrier for holes is the channel's valence edge less the insulator's, and that for electrons is the insulator's conduction edge less the channel's. By our own rule, the glass's valence edge passes over one filled level for every 20 anions, which in oxides usually puts it 0.2 to 0.7 eV under the highest, and with nitrogen can put it further. Its conduction edge passes over up to as many empty levels that are spread over fewer than ten atoms.", "run_times": ["r²SCAN and HSE06 on the channel's crystal in our DFT code (8 atoms): 8 s on 16 vCPUs (Intel Xeon).", "melt and quench of the insulator on the channel with PET-MAD, 10 runs (280 atoms): 780 to 4,178 s each on 16 vCPUs (AMD EPYC).", "r²SCAN relaxation of the stack in our DFT code, 10 runs (376 atoms): 167 to 543 s each on 16 vCPUs (AMD EPYC, Intel Xeon).", "melt, quench and vibrations of the glass with PET-MAD, on its energy's gradient, 6 runs (105 atoms): 2,249 to 2,988 s each on 4 vCPUs (Intel Xeon).", "r²SCAN relaxation of the glass in our DFT code, 6 runs (105 atoms): 82 to 464 s each on 16 vCPUs (AMD EPYC, Intel Xeon).", "levels of the glass in our DFT code, once with HSE06 and twice with dielectric-dependent PBE0, 6 runs (105 atoms): 220 to 344 s each on 16 vCPUs (AMD EPYC)."]}